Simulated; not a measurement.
{"formula": "CaPdIn6", "space_group": "P4/mmm", "property": "optical response and colour of a metal", "method": {"name": "r²SCAN", "program": "dft", "known_error": "In our tests on 21 metals, its reflectance near 633 nm missed the measured one by 4 percentage points in the median, but by 19 to 28 in copper, TiN and AuAl₂, and in an earlier test by 38 in VN."}, "notes": ["The spectrum is that of independent particles, without local fields or spin–orbit coupling. The free electrons' damping isn't calculated, but taken as 0.1 eV. The transitions between bands are smeared by 0.1 eV, and their lifetimes, which would smooth peaks and dips, are left out.", "A reflectance is a flat surface's at normal incidence, and the colour is that of its mirror reflection in daylight. They and ε are means over polarisations. The film is free-standing and has that mean ε, and the sunlight is AM1.5G. The sphere is far smaller than the wavelength, and a value for a range is a mean over photon energy.", "The lowest plasmon is taken as the first energy at which ε₁ rises through zero with an ε₂ under 2, or under 5 if that zero is sharp. The strongest peak of energy loss can lie far higher. Over 8 eV ε₁ often grazes zero, so the plasmon can be many eV wide, and another zero could have counted. Its energy hasn't been tested against measurement."], "values": {"unscreened_plasma_energy_of_free_electrons_eV": 5.37, "least_unscreened_plasma_energy_over_polarisations_eV": 5.04, "polarisation_of_plasmon_and_onset": "none, as they are those of the mean ε", "lowest_plasmon_eV": 11.53, "interband_onset_eV": null, "reflectance_percent": {"450 nm": 70, "550 nm": 68, "633 nm": 66, "650 nm": 65}, "permittivity_at_633_nm": {"ε1": -7.9, "ε2": 34}, "interband_ε2": {"0.5 eV": 60, "0.75 eV": 36, "1 eV": 27, "1.25 eV": 32, "1.5 eV": 27, "2 eV": 33, "3 eV": 11, "5 eV": 3.8}, "plasmonic_quality_−ε1/ε2_at_633_nm": 0.23, "colour_CIELAB": {"L*": 86, "a*": 0, "b*": -2, "C*": 2}, "sunlight_absorbed_by_an_opaque_piece_percent": 32, "daylight_through_a_10_nm_film_percent": 15, "width_of_hyperbolic_range_eV": 0.0, "absorption_of_a_small_sphere_in_water_um2_per_um3": {"400 to 700 nm": 11, "700 to 1350 nm": 4.6}, "mean_interband_ε2_from_800_to_2500_nm": 34}, "structure": {"cell": {"a": 4.59, "c": 9.599}, "sites": [["Ca", "1a", 0, 0, 0], ["Pd", "1b", 0, 0, 0.5], ["In", "2h", 0.5, 0.5, 0.1432], ["In", "4i", 0, 0.5, 0.3362]], "relaxed_in": "r²SCAN", "starting_structure": "a calculated one from the Alexandria database"}, "ground_state": {"method": "r²SCAN", "program": "dft", "energy_above_hull_meV_per_atom": 40, "magnetic_order": "none"}, "notes_on_the_results": {"notes": ["The free electrons' plasma energy is 5.37 eV (5.5 across c and 5.0 along c). The mean ε₁ first rises through zero at 1.52 eV, but with an ε₂ of 29 that is too damped to count as a plasmon. The lowest zero that is sharp, or has little loss, is the plasmon at 11.53 eV.", "The mean ε₂ of the transitions between bands is already over 1 at 0.3 eV, the lowest energy that is looked at, so no onset is given. A clear window, in which it stays under 1 just above the plasmon, is looked for only where the plasmon lies under 5 eV.", "The absorption of a small sphere of it in water has no strong, clear peak between 0.5 and 5 eV, but rises to 132 μm² per μm³ by 5 eV. The sphere's plasmon needs ε₁ near −3.5 and a small ε₂.", "From 1.62 eV to 1.85 eV, ε₁ is negative for one polarisation and positive for another, and that is the widest of several such stretches. But to count as hyperbolic it has to be larger in size than ε₂ in both, and no such range is 0.05 eV wide. Within that stretch it comes nearest at 1.65 eV, where ε is 1.8 + 28i across c and −4.1 + 46i along c."]}, "run_times": {"this_property": ["r²SCAN single point with independent-particle optics (8 atoms, 294 k-points, 147-point k-mesh for the optics, 121 bands, k·p interpolation between the k-points): 70 s on 4 vCPUs (Intel Xeon)."]}}